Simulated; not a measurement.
{"material": "amorphous Hf₀.₈Sc₀.₂O₁.₃₈N₀.₃₅ on GaN", "family": "amorphous insulators on GaN and silicon carbide", "design": {"channel": "GaN", "host": "Hf", "guest": "Sc", "share": 0.2, "nitrogen": 0.2}, "what": "band alignment of amorphous Hf₀.₈Sc₀.₂O₁.₃₈N₀.₃₅ on GaN(0001)", "method": "The line-up is the mean of 10 stacks in r²SCAN, and the insulator's edges are the median of 6 vibrating cells in dielectric-dependent PBE0. All were quenched with the learned potential PET-MAD. The channel's edges are HSE06's, with spin–orbit coupling. The code is our DFT code, but for the channel's lattice and spin–orbit shift and the permittivity, which are VASP's. The interfaces are abrupt, with no interlayer. A stack has a gap if r²SCAN gives it over 0.3 eV at its one k-point. The others are averaged in, and the barriers are unsound if they are the majority. The optical permittivity is from r²SCAN in VASP.", "check_against_measurements": {"summary": "Barriers for holes were compared with 18 photoemission values from three groups, mostly of simple oxides on GaN. A change of insulator within one group's values was 0.63 eV off, against 1.03 eV for predicting no change, but among the metal oxides alone it was hardly better than predicting no change. Barriers for electrons failed the same check (1.6 eV off, no better than no change), and oxynitrides, the interface's own dipole and the other properties are unchecked.", "properties": {"barrier for holes": {"bar": "missed, with an error in a change of 0.63 eV, where 0.5 was allowed and predicting no change gives 1.03", "least_change_taken_as_resolved": "0.65 eV"}}, "failed": {"barrier for electrons": "an error in a change of 1.63 eV, against a bar of 0.50 and 1.60 for predicting no change"}}, "known_limit": "Against 12 measured cases on GaN and SiC, ten of this method's conduction edges were within about 0.8 eV, as often high as low. MgO's was about 3 eV too low, and that of an oxide of Al and Ti 1.5 eV too high. So a change in the barrier for electrons between insulators was no better than predicting none.", "caveats": ["By our own rule, a cell is partly crystallised if its cations' strongest Bragg peak is over half a perfect crystal's. Glassy ones have 0.15 to 0.4 of it, and some lie between.", "The hybrid's gaps of these glasses can miss those of real films by about 2 eV either way. Silica's is 9.9 eV against a measured 8.9 (Afanas'ev and Stesmans, 2000), and MgO's barriers on GaN are 2.3 eV for holes and 0.1 for electrons, against a measured 1.2 and 2.8 (Supardan and colleagues, 2019)."], "against_photoemission": "This very pair wasn't compared. In the check's HfO₂ on GaN, the barrier for holes is 0.31 eV above the median of 2 series of measurements (whose values span 1.3 eV). Nitrogen moves the valence edge, and this design may miss by another amount.", "percent_of_stacks_with_a_gap": 100.0, "channel_gap_ev": 3.154, "values": {"electron_barrier_ev": 1.147, "hole_barrier_ev": 0.328, "insulator_gap_ev": 4.63, "density_g_cm3": 8.321, "optical_permittivity": 4.723}, "standard_errors_of_sampling": {"electron_barrier_ev": 0.101, "hole_barrier_ev": 0.094, "insulator_gap_ev": 0.152, "density_g_cm3": 0.119, "optical_permittivity": 0.069}, "partly_crystallised_but_counted_with_the_rest": {"stacks": "2 of 10", "cells_of_the_glass": "0 of 6"}, "definitions": "The barrier for holes is the channel's valence edge less the insulator's, and that for electrons is the insulator's conduction edge less the channel's. By our own rule, the glass's valence edge passes over one filled level for every 20 anions, which in oxides usually puts it 0.2 to 0.7 eV under the highest, and with nitrogen can put it further. Its conduction edge passes over up to as many empty levels that are spread over fewer than ten atoms.", "run_times": ["r²SCAN and HSE06 on the channel's crystal in our DFT code (4 atoms): 11 s on 16 vCPUs (Intel Xeon).", "melt, quench and vibrations of the glass with PET-MAD, 6 runs (109 atoms): 2,616 to 2,756 s each on 4 vCPUs (AMD EPYC).", "r²SCAN relaxation of the glass in our DFT code, 6 runs (109 atoms): 191 to 831 s each on 16 vCPUs (AMD EPYC, Intel Xeon).", "levels of the glass in our DFT code, once with HSE06 and twice with dielectric-dependent PBE0, 6 runs (109 atoms): 595 to 1,064 s each on 16 vCPUs (AMD EPYC, Intel Xeon).", "melt and quench of the insulator on the channel with PET-MAD, 10 runs (285 atoms): 974 to 1,470 s each on 16 vCPUs (AMD EPYC, Intel Xeon).", "r²SCAN relaxation of the stack in our DFT code, 10 runs (375 atoms): 334 to 789 s each on 16 vCPUs (AMD EPYC, Intel Xeon)."]}